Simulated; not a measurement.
{"formula": "MnSn2NbO8", "space_group": "Cmmm", "property": "Raman spectrum", "method": {"name": "harmonic modes at Γ, from force constants by displacements in r²SCAN+U", "program": "The DFT code, with our own scripts for the modes and their symmetries", "known_error": "In our tests on 11 magnets with a gap, ten of them with a U, half of 62 measured Raman lines were met within 1.2%, and nine in ten within 3.8%; none of those crystals had an imaginary mode at Γ."}, "notes": ["Only a few kinds of bond are examined in naming a mode's motion, so it may also stretch others.", "The magnetic order has less symmetry than the atoms, and the modes are averaged over its domains, so any splitting that it causes is left out.", "Scattering by magnons is left out.", "A negative frequency is an imaginary one.", "Wavevectors q are in the reciprocal axes of the conventional cell.", "The values leave out spin–orbit coupling.", "The remaining notes are on the crystal's structure and ground state.", "In our tests on oxides, the gap in r²SCAN with a U missed measured ones by 0.5 eV on average, and was about as often too wide as too narrow.", "r²SCAN+U can choose the wrong magnetic order, or give one to a crystal that really has none."], "caution": "Some of these results are doubtful; see the notes after them.", "values": {"lines_allowed_by_symmetry": 15, "strongest_line_cm-1": null, "strongest_line_percent_of_area": null, "strongest_line_efficiency_1e-9_per_cm_per_sr": null, "total_efficiency_1e-9_per_cm_per_sr": null, "lines": [{"frequency_cm-1": -303, "symmetry": "B2g", "kinetic_energy_and_motion": "O 99%; stretches Mn–O"}, {"frequency_cm-1": 125, "symmetry": "B1g", "kinetic_energy_and_motion": "O 100%"}, {"frequency_cm-1": 134, "symmetry": "B3g", "kinetic_energy_and_motion": "Sn 95%"}, {"frequency_cm-1": 192, "symmetry": "B2g", "kinetic_energy_and_motion": "Sn 97%"}, {"frequency_cm-1": 284, "symmetry": "B1g", "kinetic_energy_and_motion": "O 100%"}, {"frequency_cm-1": 299, "symmetry": "B3g", "kinetic_energy_and_motion": "O 99%"}, {"frequency_cm-1": 304, "symmetry": "Ag", "kinetic_energy_and_motion": "Sn 96%"}, {"frequency_cm-1": 403, "symmetry": "B1g", "kinetic_energy_and_motion": "O 100%"}, {"frequency_cm-1": 471, "symmetry": "B3g", "kinetic_energy_and_motion": "O 100%"}, {"frequency_cm-1": 530, "symmetry": "Ag", "kinetic_energy_and_motion": "O 98%; stretches Mn–O"}, {"frequency_cm-1": 551, "symmetry": "B3g", "kinetic_energy_and_motion": "O 96%"}, {"frequency_cm-1": 590, "symmetry": "B2g", "kinetic_energy_and_motion": "O 98%; stretches Nb–O"}, {"frequency_cm-1": 648, "symmetry": "Ag", "kinetic_energy_and_motion": "O 99%; stretches Nb–O"}, {"frequency_cm-1": 685, "symmetry": "Ag", "kinetic_energy_and_motion": "O 99%; stretches Mn–O"}, {"frequency_cm-1": 825, "symmetry": "Ag", "kinetic_energy_and_motion": "O 100%; stretches Nb–O"}], "optical_modes_by_where_symmetry_allows_them": {"Raman": "5Ag + 3B1g + 3B2g + 4B3g", "infrared": "6B1u + 5B2u + 6B3u", "neither Raman nor infrared": "Au"}}, "structure": {"cell": {"a": 6.693, "b": 6.574, "c": 6.323}, "sites": [["Mn", "2a", 0, 0, 0], ["Sn", "4l", 0, 0.5, 0.2469], ["Nb", "2d", 0, 0, 0.5], ["O", "4i", 0, 0.2941, 0], ["O", "4j", 0, 0.3023, 0.5], ["O", "8o", 0.1936, 0, 0.2631]], "relaxed_in": "r²SCAN+U (U = 1.7 eV on Mn)", "starting_structure": "a calculated one from the Alexandria database"}, "ground_state": {"method": "r²SCAN+U", "program": "dft", "energy_above_hull_meV_per_atom": 48, "magnetic_order": "antiferromagnetic"}, "notes_on_the_results": {"notes": ["The lines' areas aren't calculated. The DFT code gives a magnet's only in a GGA, and in PBEsol without a U this one has no gap, or almost none.", "An imaginary frequency means that in r²SCAN+U the crystal would distort along that vibration. Moving the atoms along the vibration at 303i cm⁻¹ would lower the space group to C2/m.", "Its harmonic spectrum, by frozen waves, has a mode of 347i cm⁻¹ at q = (1, 0, 1/2), so the crystal may distort at 0 K, and all of this is for the undistorted structure."]}, "run_times": {"this_property": ["r²SCAN+U finite-difference Γ-point phonons with their ground state (24 atoms, 96 k-points, spin-polarised): 12 min on 16 vCPUs (AMD EPYC).", "PBEsol single point (24 atoms, 32 k-points, spin-polarised): 21 s on 4 vCPUs (Intel Xeon).", "Together these used 3.1 vCPU-hours."]}}